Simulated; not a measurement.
{"formula": "MoN2", "space_group": "P6_3/mmc", "property": "point defect", "of": {"defect": "N vacancy"}, "method": {"name": "HSE06 supercell at one k-point, with the atoms held where r²SCAN left them after a search in PBEsol, and corrected for its size", "program": "VASP 6.6.1, with our DFT code for the band gap and the permittivities, our DFT code for the step to the valence-band top, and pydefect 0.10.1 for the correction", "known_error": "Seven anion vacancies' levels were 0.5 eV from measured ones on average. Any check of this hybrid's levels against measurement, here or in the notes, used r²SCAN's step from the supercell's highest filled level to the valence-band top. None was repeated with the hybrid's own step, which is used here. That step is calculated in our DFT code, and is taken to be the same in VASP."}, "notes": ["Charges from +3 to −3 were calculated, in a supercell of 72 atoms whose images lie 9.7 Å apart. There, at one mean-value k-point, away from Γ, VASP relaxed ten defect structures with PBEsol, and then, with r²SCAN, the best at each charge that the defect held. A relaxation stops, often at its first step in the second functional, once it is predicted to gain under 4 meV more in the first or 8 meV in the second, and that gain is counted. One that runs out of steps may have up to 50 meV left. The size correction (after Kumagai and Oba) uses a static permittivity of 13.0 to 17.4 by axis.", "The remaining notes are on the crystal's structure and ground state.", "The gap in r²SCAN is typically 20 to 30% too narrow, by our tests."], "caution": "Some of these results are doubtful; see the notes after them.", "values": {"host_band_gap_eV": 1.58, "stable_charges": [1, 0, -1, -2], "transition_levels": [{"charges": "+1/0", "above_valence_band_eV": 0.24, "below_conduction_band_eV": 1.34}, {"charges": "0/-1", "above_valence_band_eV": 0.54, "below_conduction_band_eV": 1.04}, {"charges": "-1/-2", "above_valence_band_eV": 1.32, "below_conduction_band_eV": 0.26}]}, "structure": {"cell": {"a": 2.912, "c": 7.715}, "sites": [["Mo", "2c", "1/3", "2/3", 0.25], ["N", "4e", 0, 0, 0.0893]], "relaxed_in": "r²SCAN", "starting_structure": "a calculated one from the Open Quantum Materials Database"}, "ground_state": {"method": "r²SCAN", "program": "our DFT code", "energy_above_hull_meV_per_atom": 32, "magnetic_order": "none"}, "notes_on_the_results": {"notes": ["VASP then ran HSE06 on five of the defect's structures and on the perfect cell, with the atoms held. Those are the states that were stable in r²SCAN or might become so, and the hybrid hasn't tested any other charge. The valence-band top is the perfect cell's highest level, moved by HSE06's own step from its k-point to the true top, and the gap of 1.6 eV is HSE06's by our DFT code. The step from the perfect cell's highest filled level to the valence-band top is 0.63 eV, by two HSE06 runs in our DFT code on r²SCAN's structures: the perfect supercell at its one k-point, and the crystal's own cell on a k-mesh. Having only one k-point shifts that level, usually downwards through the exact exchange, and counting the step from it cancels that error.", "As the Fermi level rises through the gap, the defect's charge goes from +1 to 0, then −1, then −2. (+1/0) lies 0.24 eV above the valence-band top and 1.34 eV below the conduction-band bottom. (0/−1) lies 0.54 eV above the valence-band top and 1.04 eV below the conduction-band bottom. (−1/−2) lies 1.32 eV above the valence-band top and 0.26 eV below the conduction-band bottom.", "Counting from the valence-band top, the study from r²SCAN's energies, in the same gap, has (+1/0) at 0.36 eV; (0/−1) at 0.66 eV; (−1/−2) at 1.46 eV.", "At a charge of +1, its nearest N (at first 1.38 Å away) moves about 0.15 Å inwards. At a charge of 0, with one unpaired electron and 52% of the atoms' spin on three Mo and one N, its nearest N (at first 1.38 Å away) moves about 0.05 Å inwards. At a charge of −1, its nearest N (at first 1.38 Å away) moves about 0.05 Å outwards. At a charge of −2, with one unpaired electron and 69% of the atoms' spin on two Mo, its nearest N (at first 1.38 Å away) moves about 0.05 Å outwards.", "That near the conduction-band bottom, and at so high a charge, (−1/−2) may not lie in the gap at all, given the error of the correction for the cell's size."]}, "run_times": {"this_property": ["Our DFT code, r²SCAN single point (6 atoms, 192 k-points): 5 s on 4 vCPUs (AMD EPYC).", "Our DFT code, HSE06 single point (6 atoms, 324 k-points): 10 s on 16 vCPUs (AMD EPYC).", "Our DFT code, r²SCAN single point with band energies (6 atoms, 400 k-points, bands at 4 k-points): 5 s on 4 vCPUs (AMD EPYC).", "Our DFT code, r²SCAN DFPT Γ-point phonons, permittivity and Born charges with their ground state (6 atoms, 484 k-points, further k-points of its own for the field's response): 13 s on 16 vCPUs (AMD EPYC).", "pydefect, finite-size charge corrections, 16 runs: 2 s each on 4 vCPUs (Intel Xeon), summing to 32 s.", "Our DFT code, HSE06 single point of the perfect supercell for the step to the valence-band top (72 atoms, 1 k-point): 14 s on 16 vCPUs (Intel Xeon).", "Our DFT code, HSE06 single point with band edges for the step to the valence-band top (6 atoms, 400 k-points): 8 s on 16 vCPUs (Intel Xeon).", "Its runs, timed or not, include those on the perfect crystal, and the semilocal search for the defect's structures."]}}